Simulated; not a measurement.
{"formula": "SrMg3Ga", "space_group": "P2_1/m", "property": "orbital make-up of the electronic states", "method": {"name": "r²SCAN, with Löwdin's projections of the states", "program": "our DFT code", "known_error": "In our tests on 61 crystals, our DFT code and VASP agreed within 0.05 eV on a centre and 1 point on a share nine times in ten, but another choice of orbitals often changes a share by 10 to 60% of itself, and typically moves a centre by 0.1 eV, or by 0.3 for an early metal's d and 0.7 for a metal's p."}, "notes": ["Our DFT code projects the states on free atoms' orbitals, made orthogonal by Löwdin's method, and our own script averages over energy, so counts and shares are approximate.", "A shell's centre is the mean energy of the middle 80% of its filled states, over all its element's atoms, and its marks are the means around their 10% and 90% points. Its count includes its share of the bonds, so a formally empty shell has one too.", "Energies are from the Fermi level, and states are counted down to −17 eV. A shell may have gaps between its marks, so its centre is a mean and needn't be a level. Weight in a distant band can pull a mark far out, and the centre too.", "Densities of states are of both spins, and are converged to about 5%, except beside narrow peaks and in dips. Those at the Fermi level are averaged over about 0.1 eV, so beside a steep edge they take in its tail.", "The rest of the states lies in shells that aren't named, such as most elements' outer s, or in no orbital, as between the atoms. Most metals' empty p shells aren't projected on, so their neighbours' counts and shares take in part of that weight.", "The empty d shell of Sr is projected on for the shares, and not for the counts.", "The d shell of Sr is wide enough to take in part of the neighbours' states, so its weight at the Fermi level can be too high."], "values": {"filled_shells": {"Ga 4s": {"electrons_per_atom": 1.7, "centre_eV": -6.21, "lower_mark_eV": -7.6, "upper_mark_eV": -2.5}, "Ga 4p": {"electrons_per_atom": 3.9, "centre_eV": -1.94, "lower_mark_eV": -4.0, "upper_mark_eV": -0.4}}, "states_at_the_fermi_level_per_eV_per_atom": 0.47, "mean_states_per_eV_per_atom_in_ranges_from_the_fermi_level": {"−1.5 to 0 eV": 0.51, "−0.3 to 0 eV": 0.5, "0 to 0.3 eV": 0.42, "0 to 1.5 eV": 0.42}, "shares_at_the_fermi_level_percent": {"Sr 4d": 33, "Ga 4p": 29, "Ga 4s": 1, "the rest": 37}, "states_at_the_fermi_level_per_eV_per_atom_of_its_element": {"Sr 4d": 0.78, "Ga 4s": 0.025, "Ga 4p": 0.68}}, "structure": {"cell": {"a": 7.611, "b": 4.515, "c": 7.995, "beta": 106.48}, "sites": [["Sr", "2e", 0.1949, 0.25, 0.1777], ["Mg", "2e", 0.0952, 0.25, 0.6421], ["Mg", "2e", 0.6517, 0.25, 0.4741], ["Mg", "2e", 0.6507, 0.25, 0.1035], ["Ga", "2e", 0.4774, 0.25, 0.7429]], "relaxed_in": "r²SCAN", "starting_structure": "a calculated one from the Alexandria database"}, "ground_state": {"method": "r²SCAN", "program": "our DFT code", "energy_above_hull_meV_per_atom": 26, "magnetic_order": "none"}, "notes_on_the_results": {"notes": ["Within 1.5 eV of the Fermi level the density of states, per eV and atom and averaged over about 0.1 eV, is highest (0.60) at +1.40 eV. Within 1.5 eV of the Fermi level it is lowest (0.35) at +0.50 eV."]}, "run_times": {"this_property": ["Our DFT code, r²SCAN single point with density of states, 2 runs (10 atoms, 200 k-points, 1,215-point k-mesh for the density of states): 32 to 38 s each on 16 vCPUs (AMD EPYC).", "Of these, the runs added for the analysis of the shells (methods run: r²SCAN) used 8.5 vCPU-minutes.", "Of these, the runs added for the analysis of the Fermi level (methods run: r²SCAN) used 10 vCPU-minutes.", "A calculation may also rest on runs that weren't added for it."]}}